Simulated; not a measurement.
{"formula": "Fe3In2S2", "space_group": "R-3m", "property": "orbital make-up of the electronic states", "method": {"name": "r²SCAN, with Löwdin's projections of the states", "program": "our DFT code", "known_error": "In our tests on 61 crystals, our DFT code and VASP agreed within 0.05 eV on a centre and 1 point on a share nine times in ten, but another choice of orbitals often changes a share by 10 to 60% of itself, and typically moves a centre by 0.1 eV, or by 0.3 for an early metal's d and 0.7 for a metal's p."}, "notes": ["Our DFT code projects the states on free atoms' orbitals, made orthogonal by Löwdin's method, and our own script averages over energy, so counts and shares are approximate.", "A shell's centre is the mean energy of the middle 80% of its filled states, over all its element's atoms, and its marks are the means around their 10% and 90% points. Its count includes its share of the bonds, so a formally empty shell has one too.", "Energies are from the Fermi level, and states are counted down to −12 eV, or −17 for In 5s, In 5p and S 3p. A shell may have gaps between its marks, so its centre is a mean and needn't be a level. Weight in a distant band can pull a mark far out, and the centre too.", "Densities of states are of both spins, and are converged to about 5%, except beside narrow peaks and in dips. Those at the Fermi level are averaged over about 0.1 eV, so beside a steep edge they take in its tail.", "The rest of the states lies in shells that aren't named, such as most elements' outer s, or in no orbital, as between the atoms. Most metals' empty p shells aren't projected on, so their neighbours' counts and shares take in part of that weight.", "These states are calculated without spin–orbit coupling, which would split In 5p.", "The remaining notes are on the crystal's structure and ground state.", "r²SCAN can give a metal moments that are too large, or that the real one lacks, and can choose the wrong order.", "r²SCAN puts the magnetic metals Cr, Fe and Co too low in energy beside many of their compounds, so this crystal's energy above the hull may be too high."], "values": {"filled_shells": {"Fe 3d": {"electrons_per_atom": 6.7, "centre_eV": -2.88, "lower_mark_eV": -5.0, "upper_mark_eV": -0.8}, "In 5s": {"electrons_per_atom": 1.4, "centre_eV": -5.5, "lower_mark_eV": -7.7, "upper_mark_eV": -1.5}, "In 5p": {"electrons_per_atom": 2.0, "centre_eV": -3.51, "lower_mark_eV": null, "upper_mark_eV": -0.8}, "S 3p": {"electrons_per_atom": 4.5, "centre_eV": -4.56, "lower_mark_eV": -7.0, "upper_mark_eV": -1.8}}, "states_at_the_fermi_level_per_eV_per_atom": 0.54, "mean_states_per_eV_per_atom_in_ranges_from_the_fermi_level": {"−1.5 to 0 eV": 0.6, "−0.3 to 0 eV": 0.59, "0 to 0.3 eV": 0.48, "0 to 1.5 eV": 0.69}, "shares_at_the_fermi_level_percent": {"Fe 3d": 63, "S 3p": 14, "In 5p": 10, "In 5s": 8, "the rest": 5}, "states_at_the_fermi_level_per_eV_per_atom_of_its_element": {"Fe 3d": 0.79, "In 5s": 0.15, "In 5p": 0.19, "S 3p": 0.27}}, "structure": {"cell": {"a": 5.392, "c": 14.25}, "sites": [["Fe", "9d", 0.5, 0, 0.5], ["In", "3a", 0, 0, 0], ["In", "3b", 0, 0, 0.5], ["S", "6c", 0, 0, 0.2799]], "relaxed_in": "r²SCAN", "starting_structure": "a calculated one from the Alexandria database"}, "ground_state": {"method": "r²SCAN", "program": "our DFT code", "energy_above_hull_meV_per_atom": 145, "magnetic_order": "ferromagnetic"}, "notes_on_the_results": {"notes": ["Part of In 5p lies far down, among the s bands, which pull its lower mark down to −9.6 eV, so that isn't given as a value.", "Within 1.5 eV of the Fermi level the density of states, per eV and atom and averaged over about 0.1 eV, is highest (1.11) at +1.25 eV. Within 1.5 eV of the Fermi level it is lowest (0.36) at the lower end of that range."]}, "run_times": {"this_property": ["Our DFT code, r²SCAN single point with density of states (7 atoms, 8×8×8 k-mesh, 15×15×15 k-mesh for the density of states, spin-polarised): 28 s on 16 vCPUs (AMD EPYC)."]}}